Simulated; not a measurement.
{"formula": "Ca3Al3NbSi2O14", "space_group": "P321", "property": "point defect", "of": {"defect": "Ti on Nb's site"}, "method": {"name": "HSE06 supercell at one k-point, with the atoms held where r²SCAN left them after a search in PBEsol, and corrected for its size", "program": "VASP 6.6.1, with our DFT code for the band gap and the permittivities, and pydefect 0.10.1 for the correction", "known_error": "Only two deep acceptors' levels were checked, which were 0.06 and 0.13 eV deeper than measured; it binds localised holes less deeply than our study in r²SCAN, by up to 2 eV in the widest gaps."}, "notes": ["Charges from +3 to −1 were calculated, in a supercell of 69 atoms whose images lie 9.4 Å apart. There, at one mean-value k-point, away from Γ, VASP relaxed 18 defect structures with PBEsol, and then, with r²SCAN, the best at each charge that the defect held. A relaxation stops, often at its first step in the second functional, once it is predicted to gain under 4 meV more in the first or 8 meV in the second, and that gain is counted. One that runs out of steps may have up to 50 meV left. The size correction (after Kumagai and Oba) uses a static permittivity of 14.0 to 17.0 by axis.", "Only the nearest neighbours are listed, so longer bonds may be left out.", "In such a compound of Nb, HSE06's gap may be too wide as well as too narrow, and the levels' depths err with it.", "The remaining notes are on the crystal's structure and ground state.", "In a wide-gap oxide of Ti, V, Nb, Ta, Mo or W, the gap in r²SCAN is typically 0 to 15% below the measured edge of absorption, by our tests."], "values": {"host_band_gap_eV": 5.59, "stable_charges": [0, -1], "further_charges_may_be_stable": true, "transition_levels": [{"charges": "0/-1", "above_valence_band_eV": 1.11, "below_conduction_band_eV": 4.48}]}, "structure": {"cell": {"a": 8.011, "c": 4.911}, "sites": [["Ca", "3e", 0.4232, 0, 0], ["Al", "3f", 0.7435, 0, 0.5], ["Nb", "1a", 0, 0, 0], ["Si", "2d", "1/3", "2/3", 0.4558], ["O", "2d", "1/3", "2/3", 0.7812], ["O", "6g", 0.0905, 0.2269, 0.7579], ["O", "6g", 0.155, 0.6835, 0.3197]], "relaxed_in": "r²SCAN", "starting_structure": "a calculated one from the Materials Cloud three-dimensional crystals database, as copied in the data set Massive Atomic Diversity"}, "ground_state": {"method": "r²SCAN", "program": "our DFT code", "energy_above_hull_meV_per_atom": 17, "magnetic_order": "none"}, "notes_on_the_results": {"notes": ["VASP then ran HSE06 on two of the defect's structures and on the perfect cell, with the atoms held. Those are the states that were stable in r²SCAN or might become so, with any other spin that lay lowest in PBEsol but that neither of the two could hold, and the hybrid hasn't tested any other charge. The valence-band top is the perfect cell's highest level, moved by r²SCAN's step from its k-point to the true top, and the gap of 5.6 eV is HSE06's by our DFT code.", "As the Fermi level rises through the gap, the defect's charge goes from 0 to −1. (0/−1) lies 1.11 eV above the valence-band top and 4.48 eV below the conduction-band bottom. No positive state was found to be stable in the gap (but no starting structure put a second hole into the first one's distortion).", "Counting from the valence-band top, the study from r²SCAN's energies, in the same gap, has (0/−1) at 1.66 eV. That study's energy at a charge of 0 isn't plain r²SCAN's, whose self-interaction tends to spread a carrier. The trapped hole's energy is taken from its orbital, as calculated in the same structure without that carrier.", "At a charge of −1, it has 6 O at 1.97 Å, where Nb had 6 O at 1.98 Å. At a charge of 0, with one unpaired electron and 71% of the atoms' spin on one O, it has 6 O at 1.85 to 2.18 Å, where Nb had 6 O at 1.98 Å.", "With self-interaction taken out, the study in r²SCAN traps a hole 1.66 eV from the valence-band top, at a charge of 0. Methods can differ by half an eV or more on such a carrier, even on one structure.", "Where Ti has a partly filled d or f shell, its levels are less sure, since its structures and spins come from semilocal functionals, and a hybrid too can misplace such a shell. At a charge of +2, r²SCAN's own state would be stable. It is left out, since this method can't put a further hole's energy on the same footing as the trapped first one's, so the defect may well turn positive."]}, "run_times": {"this_property": ["Our DFT code, r²SCAN single point (23 atoms, 36 k-points): 12 s on 4 vCPUs (AMD EPYC).", "Our DFT code, HSE06 single point with band energies (23 atoms, 36 k-points, bands at 5 k-points): 79 s on 16 vCPUs (AMD EPYC).", "Our DFT code, r²SCAN single point with band energies (23 atoms, 72 k-points, bands at 4 k-points): 16 s on 4 vCPUs (AMD EPYC).", "Our DFT code, r²SCAN DFPT Γ-point phonons, permittivity and Born charges with their ground state (23 atoms, 36 k-points, further k-points of its own for the field's response): 42 s on 16 vCPUs (AMD EPYC).", "pydefect, finite-size charge corrections, 29 runs: 2 to 4 s each on 4 vCPUs, summing to 81 s.", "Its runs, timed or not, include those on the perfect crystal, and the semilocal search for the defect's structures."]}}